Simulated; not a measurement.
{"material": "Pm-3m ErMg(100) on Pm-3n V₃Sn(100)", "family": "joints between two conductors", "design": {"substrate": "V3Sn", "film": "ErMg", "fit": 1}, "method": "One abrupt interface between two stoichiometric slabs in vacuum, at 0 K, with the film strained to the substrate. Indices are on the axes of each space group's standard setting. Each crystal was relaxed beforehand in r²SCAN+rVV10 in VASP. The learned potential PET-MAD ranked its faces and endings, and with D3 chose the arrangement, and but for magnetic metals and some other magnets set the film's thinning and inner displacements and each slab's far face, which DFT holds as they are. r²SCAN+rVV10 in our DFT code (PAW, 480 eV, dipole correction) relaxed up to 6 Å on each side of the interface, and the same atoms of each slab alone, for up to three pairs of endings. The values are those of the pair with the highest work of separation less the cost of its two cuts, which is the potential's less what the bare slabs gain in DFT.", "check_against_measurements": {"summary": "The works were compared with published values for 30 pairs. The 6 pairs of solid elements, whose values rest on estimated surface energies, were 0.27 J/m² off (root mean square), but the 24 of a metal on a carbide, nitride or boride, mostly measured as liquid drops and then raised by 28% (the median by which the solid metals' calculated surface energies exceed their liquids' measured surface tensions), were 1.3 J/m² too high on average, and their differences hardly beat predicting none (1.15 against 1.26 J/m²). The work functions of 41 faces, nearly all of elements, were 0.31 eV off, and 0.11 eV too low on average. Works between other compounds, and the distance, are unchecked. About a fifth of the library was added after this comparison: most of its magnets, ordered alloys and semimetals, every crystal of over 24 atoms, and those with Pr, Nd or a noble gas.", "properties": {"work of separation": {"bar": "missed, with an error in a change of 1.18 J/m², against a bar of 0.45 and 1.44 for predicting no change", "least_change_taken_as_resolved": "1.45 J/m²"}, "contact potential": {"bar": "missed, with an error in a change of 0.41 eV, against a bar of 0.30 and 0.82 for predicting no change", "least_change_taken_as_resolved": "0.45 eV"}}}, "known_limit": "Where our DFT code holds a lanthanide's 4f shell in the core, it uses pslibrary's PAW files with an added f projector. That projector was set by agreement with VASP, so a repeat in VASP isn't wholly independent.", "warnings": ["The 4f electrons of Er are held in the core, as for a trivalent atom, by pslibrary's PAW files with an added f projector that was set by agreement with VASP.", "Nothing tests how far the two crystals would react in time, or whether this interface could be grown. Other faces, endings or oxygen contents can give very different values."], "caution": "Some of these results are doubtful; see the notes after them.", "substrate": {"formula": "V3Sn", "space_group": "Pm-3n", "lattice_lengths_A": [4.928, 4.928, 4.928], "face": "(100)", "cells_in_the_ending": 1, "outer_planes_before_relaxing": "V, V₂Sn at 1.2 Å, V at 2.5 Å", "on_the_relaxed_bare_face": "each element's outermost atom lies at a depth of 0.0 Å for V and 0.8 Å for Sn", "bare_work_function_eV": 3.71}, "film": {"formula": "ErMg", "space_group": "Pm-3m", "lattice_lengths_A": [3.749, 3.749, 3.749], "face": "(100)", "cells_in_the_ending": 1, "outer_planes_before_relaxing": "Er, Mg at 1.9 Å", "on_the_relaxed_bare_face": "each element's outermost atom lies at a depth of 0.0 Å for Er and 1.8 Å for Mg", "note": "The lattice lengths are the unstrained crystal's, and the bare levels the strained film's.", "bare_work_function_eV": 3.08}, "fit": "9 cells of ErMg(100) on 5 of V₃Sn(100), with [001] along [012], in 121.4 Å² and 172 atoms; the film is strained by −2.0% and −2.0% in the plane and +2.7% along its normal", "values": {"work_of_separation_J_per_m2": 2.86, "shortest_distance_across_A": 2.64, "contact_potential_eV": -0.63}, "standard_errors": {}, "definitions": {"work_of_separation_J_per_m2": "The energy to part the interface into two relaxed slabs, with the film still strained.", "shortest_distance_across_A": "The shortest distance between an atom of the substrate and one of the film.", "contact_potential_eV": "The film's work function less the substrate's, on the bare faces that join."}, "search": ["the learned potential PET-MAD, with D3's dispersion, relaxed 32 placings of 4 pairs of endings, and has a work of separation of 3.02 J/m² for this one", "V₃Sn ends, before relaxing and in one cell of its face, in V, V₂Sn at 1.2 Å, V at 2.5 Å", "ErMg ends, before relaxing and in one cell of its face, in Er, Mg at 1.9 Å", "the potential has no spin, and was given Y in place of Er"], "other_endings": ["in the same DFT with V₃Sn ending in V₂Sn, V at 1.2 Å, V₂Sn at 2.5 Å, which ranks 0.15 J/m² behind: contact potential −1.36 eV and work of separation 2.63 J/m², with a bare work function of 4.44 eV for V₃Sn and Er–V nearest across (its joined cell's furthest atom, of Er, moved 1.51 Å; less sure, for a rearranged joined cell)", "in the same DFT with ErMg ending in Mg, Er at 1.9 Å, which ranks 0.85 J/m² behind: contact potential −0.20 eV and work of separation 2.05 J/m², with a bare work function of 3.51 eV for ErMg and Mg–V nearest across (its joined cell's furthest atom, of V, moved 1.60 Å; less sure, for a rearranged joined cell)"], "bonding": "shortest distance across 2.64 Å (Er–V, the film's atom first); contacts within 1.17 times their covalent radii and 0.7 Å of both atoms' shortest: Er–V 25.5 per nm² at 2.64–3.55 Å, Er–Sn 6.6 per nm² at 2.99–3.48 Å, Mg–V 1.6 per nm² at 3.32–3.38 Å", "structure": {"cell_A": [[4.928, 9.855, 0.0], [-9.855, 4.928, 0.0], [0.0, 0.0, 40.32]], "symbols": "V V Sn V V V Sn V V V Sn V V V Sn V V V Sn V V V Sn V V V Sn V V V Sn V V V Sn V V V Sn V V V Sn V V V Sn V V V Sn V V V Sn V V V Sn V V V Sn V V V Sn V V V Sn V V V Sn V V V Sn V V V Sn V V V Sn V V V Sn V V V Sn V V V Sn V Mg Er Mg Er Mg Er Mg Er Mg Er Mg Er Mg Er Mg Er Mg Er Mg Er Mg Er Mg Er Mg Er Mg Er Mg Er Mg Er Mg Er Mg Er Mg Er Mg Er Mg Er Mg Er Mg Er Mg Er Mg Er Mg Er Mg Er Mg Er Mg Er Mg Er Mg Er Mg Er Mg Er Mg Er Mg Er Mg Er", "substrate_atoms": 100, "positions_from_the_learned_potential_A": [[-3.98, 4.91, 7.02], [-0.96, 4.91, 7.02], [-2.47, 7.37, 6.81], [-4.93, 7.38, 8.14], [-2.47, 6.18, 9.38], [-2.47, 8.58, 9.37], [-4.93, 4.91, 9.51], [-4.93, 7.38, 10.62], [-3.7, 4.93, 11.88], [-1.23, 4.93, 11.88], [-2.46, 7.39, 11.88], [-4.94, 7.4, 13.12], [-2.46, 6.21, 14.45], [-2.47, 8.54, 14.49], [-4.93, 4.95, 14.26], [-4.87, 7.44, 15.7], [-3.72, 4.99, 16.61], [-1.23, 4.84, 16.59], [-2.5, 7.39, 17.33], [-5.28, 8.81, 18.04], [-3.98, 9.84, 7.02], [-0.96, 9.84, 7.02], [-2.47, 12.3, 6.81], [-4.93, 12.31, 8.14], [-2.47, 11.11, 9.38], [-2.47, 13.51, 9.37], [-4.93, 9.84, 9.51], [-4.93, 12.31, 10.62], [-3.7, 9.86, 11.88], [-1.23, 9.86, 11.88], [-2.46, 12.32, 11.88], [-4.93, 12.32, 13.09], [-2.44, 11.07, 14.33], [-2.45, 13.54, 14.33], [-4.91, 9.85, 14.25], [-4.92, 12.34, 15.62], [-3.61, 9.9, 16.56], [-1.08, 9.83, 16.8], [-2.36, 12.28, 16.86], [-4.88, 12.29, 17.82], [-8.91, 4.91, 7.02], [-5.88, 4.91, 7.02], [-7.4, 7.37, 6.81], [-0.0, 2.45, 8.14], [-7.4, 6.18, 9.38], [-7.4, 8.58, 9.37], [-4.93, 14.77, 9.51], [-0.0, 2.45, 10.62], [-8.62, 4.93, 11.88], [-6.16, 4.93, 11.88], [-7.39, 7.39, 11.88], [0.0, 2.44, 13.08], [-7.39, 6.16, 14.33], [-7.37, 8.62, 14.32], [-4.91, 14.76, 14.29], [-0.05, 2.41, 15.6], [-8.78, 4.85, 16.86], [-6.19, 4.88, 16.6], [-7.33, 7.32, 16.89], [-0.09, 2.43, 17.71], [0.95, 4.91, 7.02], [-5.88, 9.84, 7.02], [2.46, 7.37, 6.81], [-0.0, 7.38, 8.14], [2.46, 6.18, 9.38], [2.46, 8.58, 9.37], [-0.0, 4.91, 9.51], [-0.0, 7.38, 10.62], [1.23, 4.93, 11.88], [-6.16, 9.86, 11.88], [2.46, 7.39, 11.88], [0.0, 7.37, 13.12], [2.45, 6.15, 14.35], [2.45, 8.61, 14.38], [0.0, 4.91, 14.26], [-0.11, 7.36, 15.7], [1.24, 4.79, 16.65], [-6.13, 10.07, 16.6], [2.32, 7.47, 16.98], [0.16, 5.96, 18.1], [0.95, 9.84, 7.02], [3.97, 9.84, 7.02], [-2.47, 2.45, 6.81], [-0.0, 12.31, 8.14], [-2.47, 1.25, 9.38], [-2.47, 3.66, 9.37], [-0.0, 9.84, 9.51], [-0.0, 12.31, 10.62], [1.23, 9.86, 11.88], [3.7, 9.86, 11.88], [-2.46, 2.46, 11.88], [-0.0, 12.3, 13.11], [2.44, 11.06, 14.34], [-2.49, 3.7, 14.33], [-0.02, 9.81, 14.29], [0.0, 12.31, 15.55], [1.08, 9.88, 16.72], [3.65, 9.89, 16.62], [-2.59, 2.47, 16.9], [-4.9, 3.54, 17.97], [-1.2, 2.41, 33.51], [1.27, 11.45, 31.47], [-1.2, 2.42, 29.48], [1.27, 11.45, 27.52], [-1.2, 2.42, 25.6], [1.28, 11.48, 23.64], [-1.17, 2.38, 21.6], [1.04, 11.31, 19.58], [0.45, 5.7, 33.51], [-2.02, 4.88, 31.47], [0.45, 5.7, 29.48], [-2.02, 4.88, 27.52], [0.44, 5.7, 25.6], [-2.04, 4.87, 23.57], [0.3, 5.8, 21.46], [-2.12, 4.61, 19.46], [2.09, 8.98, 33.51], [-0.38, 8.16, 31.47], [2.09, 8.99, 29.48], [-0.38, 8.16, 27.52], [2.09, 8.99, 25.6], [-0.4, 8.15, 23.64], [2.06, 8.97, 21.74], [-0.18, 8.31, 19.44], [-7.77, 5.7, 33.51], [4.55, 9.81, 31.47], [-7.77, 5.7, 29.48], [4.55, 9.81, 27.52], [-7.77, 5.7, 25.6], [4.55, 9.81, 23.65], [-7.81, 5.8, 21.71], [4.27, 9.8, 19.55], [-6.12, 8.98, 33.51], [1.27, 3.24, 31.47], [-6.12, 8.99, 29.48], [1.27, 3.24, 27.52], [-6.13, 8.99, 25.6], [1.29, 3.32, 23.56], [-5.81, 8.81, 21.46], [1.46, 3.38, 19.7], [-4.48, 12.27, 33.51], [2.91, 6.52, 31.47], [-4.48, 12.27, 29.48], [2.91, 6.52, 27.52], [-4.48, 12.27, 25.6], [2.89, 6.45, 23.57], [-4.52, 12.3, 21.66], [3.01, 6.28, 19.72], [-4.48, 4.06, 33.51], [-2.02, 13.09, 31.47], [-4.48, 4.06, 29.48], [-2.02, 13.09, 27.52], [-4.48, 4.06, 25.6], [-2.04, 13.12, 23.64], [-4.56, 4.01, 21.5], [-2.33, 13.38, 19.68], [-2.84, 7.34, 33.51], [-5.3, 6.52, 31.47], [-2.84, 7.34, 29.48], [-5.3, 6.52, 27.52], [-2.84, 7.34, 25.6], [-5.27, 6.48, 23.61], [-2.8, 7.33, 21.51], [-5.21, 6.3, 19.25], [-1.2, 10.63, 33.51], [-3.66, 9.81, 31.47], [-1.2, 10.63, 29.48], [-3.66, 9.81, 27.52], [-1.2, 10.63, 25.6], [-3.66, 9.8, 23.63], [-1.17, 10.66, 21.78], [-3.23, 10.05, 19.55]], "relaxed_positions_A": [[-3.98, 4.91, 7.02], [-0.96, 4.91, 7.02], [-2.47, 7.37, 6.81], [-4.93, 7.38, 8.14], [-2.47, 6.18, 9.38], [-2.47, 8.58, 9.37], [-4.93, 4.91, 9.51], [-4.93, 7.38, 10.62], [-3.7, 4.93, 11.88], [-1.23, 4.93, 11.88], [-2.46, 7.39, 11.88], [-4.94, 7.43, 13.13], [-2.43, 6.21, 14.44], [-2.47, 8.53, 14.52], [-4.92, 4.98, 14.26], [-4.91, 7.45, 15.7], [-3.77, 4.96, 16.67], [-1.24, 4.85, 16.61], [-2.53, 7.38, 17.32], [-5.25, 8.78, 18.06], [-3.98, 9.84, 7.02], [-0.96, 9.84, 7.02], [-2.47, 12.3, 6.81], [-4.93, 12.31, 8.14], [-2.47, 11.11, 9.38], [-2.47, 13.51, 9.37], [-4.93, 9.84, 9.51], [-4.93, 12.31, 10.62], [-3.7, 9.86, 11.88], [-1.23, 9.86, 11.88], [-2.46, 12.32, 11.88], [-4.93, 12.32, 13.12], [-2.45, 11.13, 14.37], [-2.41, 13.55, 14.34], [-4.9, 9.86, 14.27], [-4.9, 12.35, 15.63], [-3.58, 9.92, 16.61], [-1.09, 9.84, 16.77], [-2.35, 12.3, 16.88], [-4.87, 12.24, 17.82], [-8.91, 4.91, 7.02], [-5.88, 4.91, 7.02], [-7.4, 7.37, 6.81], [-0.0, 2.45, 8.14], [-7.4, 6.18, 9.38], [-7.4, 8.58, 9.37], [-4.93, 14.77, 9.51], [-0.0, 2.45, 10.62], [-8.62, 4.93, 11.88], [-6.16, 4.93, 11.88], [-7.39, 7.39, 11.88], [0.0, 2.44, 13.1], [-7.39, 6.2, 14.35], [-7.34, 8.61, 14.34], [-4.9, 14.77, 14.32], [-0.08, 2.39, 15.62], [-8.79, 4.89, 16.93], [-6.2, 4.9, 16.6], [-7.37, 7.35, 16.9], [-0.1, 2.38, 17.78], [0.95, 4.91, 7.02], [-5.88, 9.84, 7.02], [2.46, 7.37, 6.81], [-0.0, 7.38, 8.14], [2.46, 6.18, 9.38], [2.46, 8.58, 9.37], [-0.0, 4.91, 9.51], [-0.0, 7.38, 10.62], [1.23, 4.93, 11.88], [-6.16, 9.86, 11.88], [2.46, 7.39, 11.88], [-0.01, 7.37, 13.14], [2.46, 6.16, 14.36], [2.45, 8.6, 14.39], [0.02, 4.91, 14.28], [-0.1, 7.39, 15.71], [1.2, 4.81, 16.75], [-6.13, 10.04, 16.64], [2.34, 7.44, 16.95], [0.11, 6.04, 18.1], [0.95, 9.84, 7.02], [3.97, 9.84, 7.02], [-2.47, 2.45, 6.81], [-0.0, 12.31, 8.14], [-2.47, 1.25, 9.38], [-2.47, 3.66, 9.37], [-0.0, 9.84, 9.51], [-0.0, 12.31, 10.62], [1.23, 9.86, 11.88], [3.7, 9.86, 11.88], [-2.46, 2.46, 11.88], [0.0, 12.34, 13.12], [2.45, 11.08, 14.36], [-2.49, 3.7, 14.34], [-0.02, 9.83, 14.29], [-0.01, 12.33, 15.53], [1.12, 9.88, 16.72], [3.65, 9.88, 16.67], [-2.59, 2.49, 16.89], [-4.88, 3.56, 18.01], [-1.21, 2.4, 33.33], [1.25, 11.43, 31.29], [-1.21, 2.4, 29.29], [1.25, 11.43, 27.33], [-1.21, 2.4, 25.41], [1.29, 11.46, 23.54], [-1.17, 2.37, 21.51], [1.07, 11.3, 19.55], [0.43, 5.68, 33.33], [-2.03, 4.86, 31.29], [0.43, 5.68, 29.29], [-2.03, 4.86, 27.33], [0.43, 5.68, 25.41], [-2.05, 4.85, 23.5], [0.25, 5.82, 21.41], [-2.18, 4.62, 19.41], [2.08, 8.97, 33.33], [-0.39, 8.15, 31.29], [2.08, 8.97, 29.29], [-0.39, 8.15, 27.33], [2.08, 8.97, 25.41], [-0.42, 8.14, 23.58], [2.04, 8.94, 21.69], [-0.17, 8.33, 19.37], [-7.78, 5.68, 33.33], [4.54, 9.79, 31.29], [-7.78, 5.68, 29.29], [4.54, 9.79, 27.33], [-7.78, 5.68, 25.41], [4.55, 9.78, 23.55], [-7.85, 5.79, 21.65], [4.28, 9.72, 19.53], [-6.14, 8.97, 33.33], [1.25, 3.22, 31.29], [-6.14, 8.97, 29.29], [1.25, 3.22, 27.33], [-6.14, 8.97, 25.41], [1.27, 3.31, 23.47], [-5.8, 8.82, 21.39], [1.44, 3.42, 19.68], [-4.49, 12.25, 33.33], [2.9, 6.5, 31.29], [-4.49, 12.25, 29.29], [2.9, 6.51, 27.33], [-4.49, 12.25, 25.41], [2.88, 6.45, 23.48], [-4.55, 12.24, 21.59], [2.97, 6.27, 19.67], [-4.49, 4.04, 33.33], [-2.03, 13.07, 31.29], [-4.49, 4.04, 29.29], [-2.03, 13.08, 27.33], [-4.49, 4.04, 25.41], [-2.05, 13.09, 23.53], [-4.56, 4.0, 21.45], [-2.32, 13.33, 19.68], [-2.85, 7.33, 33.33], [-5.32, 6.5, 31.29], [-2.85, 7.33, 29.29], [-5.32, 6.51, 27.33], [-2.85, 7.33, 25.41], [-5.29, 6.47, 23.51], [-2.81, 7.32, 21.46], [-5.25, 6.28, 19.21], [-1.21, 10.61, 33.33], [-3.67, 9.79, 31.29], [-1.21, 10.61, 29.29], [-3.67, 9.79, 27.33], [-1.21, 10.61, 25.41], [-3.67, 9.8, 23.56], [-1.16, 10.63, 21.71], [-3.21, 10.03, 19.52]], "largest_force_eV_per_A": 0.061}, "notes_on_the_results": {"warnings": ["The joined cell has rearranged, moving an atom of V in V₃Sn by 1.4 Å, and another search could end elsewhere."]}, "run_times": ["structure search with the learned potential PET-MAD and D3 (172 atoms): 379 s on 16 vCPUs (AMD EPYC).", "r²SCAN+rVV10 relaxation of a slab in our DFT code, 8 runs (72 to 172 atoms): 121 to 2,557 s each on 16 vCPUs (Intel Xeon).", "r²SCAN+rVV10 single point of a slab in our DFT code, 3 runs (172 atoms): 385 to 543 s each on 60 vCPUs (AMD EPYC, Intel Xeon).", "r²SCAN+rVV10 single point of a slab in our DFT code, 4 runs (72 to 100 atoms): 137 to 331 s each on 16 vCPUs (AMD EPYC, Intel Xeon)."]}